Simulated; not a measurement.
{"formula": "NdUH2Br4", "space_group": "P-6m2", "property": "effective masses", "method": {"name": "r²SCAN+rVV10 without spin–orbit coupling or phonons, as the bare bands' conductivity masses, averaged over each edge's carriers at 300 K", "program": "Our DFT code and BoltzTraP2 26.3.1"}, "notes": ["A carrier's mass is the harmonic mean over directions.", "The distance to the next band is the least at one k-point, among the states within 0.1 eV of the edge.", "The masses are averaged over magnetic domains.", "Real 4f levels, which are left out, can lie within the gap, and then take the place of a band edge.", "The moments are held in their order, which a real crystal may have lost at 300 K. Another order, even of nearly the same energy, can halve or double a heavy mass.", "Values are capped at 50 mₑ. A heavier mass is only rough, and the interpolation's noise can make it far too light.", "The magnetic cell is 4 times as large as the crystal's primitive cell. That folds the bands, so the next band can be the same one, brought from another wavevector.", "In reality an actinide's 5f bands are much changed by spin–orbit coupling and by correlation, which are left out, so the figures for any edge that is made of them are only a rough guide.", "The remaining notes are on the crystal's structure and ground state.", "Nd is calculated as trivalent, with its 4f electrons held in the core, so their moment and levels are left out. Its PAW file is pslibrary's, regenerated with an added f projector that was set by agreement with VASP.", "A partly filled 5f shell has several states in r²SCAN, and a calculation can end in one that is up to 0.1 eV per atom above the lowest, with another gap and another ranking of the magnetic orders.", "The ground state's moments on uranium are the spins alone, without the orbital moments that spin–orbit coupling brings. The real moments on uranium, and their order, may be quite different, or they may vanish.", "r²SCAN puts the filled 5f levels of uranium too high and the empty ones too low, so the real gap may be much wider than r²SCAN's, as it was by 1.5 to 2 eV in our tests of three dioxides. Spin–orbit coupling, which is left out, splits the 5f bands of uranium, and may change the band gap markedly.", "r²SCAN+rVV10 can choose the wrong magnetic order, or give one to a crystal that really has none."], "caution": "Some of these results are doubtful; see the notes after them.", "structure": {"cell": {"a": 3.974, "c": 14.024}, "sites": [["Nd", "1a", 0, 0, 0], ["U", "1b", 0, 0, 0.5], ["H", "1c", "1/3", "2/3", 0], ["H", "1f", "2/3", "1/3", 0.5], ["Br", "2h", "1/3", "2/3", 0.3601], ["Br", "2i", "2/3", "1/3", 0.1389]], "relaxed_in": "r²SCAN+rVV10", "starting_structure": "a calculated one from the Open Quantum Materials Database"}, "values": {"electron_mass_mₑ": 12, "electron_masses_by_direction_mₑ": {"in the ab plane": 8.3, "along c": "over 50"}, "electron_density_of_states_mass_mₑ": 11, "effective_density_of_conduction_states_at_300_K_per_cm3": 8.9e+20, "distance_to_the_next_conduction_band_of_its_spin_eV": 0.0, "hole_mass_mₑ": 12, "hole_masses_by_direction_mₑ": {"in the ab plane": 8.3, "along c": "over 50"}, "hole_density_of_states_mass_mₑ": 8.7, "effective_density_of_valence_states_at_300_K_per_cm3": 6.5e+20, "distance_to_the_next_valence_band_of_its_spin_eV": 0.01}, "ground_state": {"method": "r²SCAN+rVV10", "program": "our DFT code", "energy_above_hull_meV_per_atom": 0, "magnetic_order_without_4f_moments": "antiferromagnetic"}, "notes_on_the_results": {"notes": ["Electrons: 8.33 mₑ in the ab plane and 690 along c, with a harmonic mean of 12.4. Their density-of-states mass, with all bands and valleys, is 10.8 mₑ. At the edge's own wavevector, the next band of its spin lies 0.01 eV higher. Among the states within 0.1 eV of the edge, that vertical distance falls to zero.", "Holes: 8.28 mₑ in the ab plane and 16000 along c, with a harmonic mean of 12.4. Their density-of-states mass, with all bands and valleys, is 8.73 mₑ. At the edge's own wavevector, the next band of its spin lies 0.08 eV lower. Among the states within 0.1 eV of the edge, that vertical distance falls to about 0.01 eV.", "The gap of these bands, 1.06 eV, is well under HSE06's, 2.22, so their edges may be other states than the real ones, or have other shapes.", "The remaining notes are on the crystal's structure and ground state.", "A further run in VASP shows that spin–orbit coupling may open, close or invert a gap in the ground state."], "on_the_method": {"known_error": "We have no test on magnets or on bands as narrow as its electrons' and holes', whose masses depend strongly on the functional, and whose real carriers often hop as small polarons."}}, "run_times": {"this_property": ["Our DFT code, r²SCAN+rVV10 single point with band energies, 6 runs (32 atoms, 144 k-points, spin-polarised): from 74 s (bands at 1 k-point) to 8.7 min (bands at 320 k-points) on 16 vCPUs (AMD EPYC), summing to 27 min.", "BoltzTraP2, band interpolation and Boltzmann transport (32 atoms, 28 bands, 259 irreducible k-points): 11 s on 4 vCPUs (Intel Xeon).", "Together these used 7.2 vCPU-hours."]}}